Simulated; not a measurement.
{"material": "amorphous SiO₂/largely crystalline HfO₂ with an oxide layer of 50% Be and 50% In", "family": "dipole layers between amorphous silica and largely crystalline hafnia", "design": {"dopant": "Be", "codopant": "In", "share": 50}, "added_cations_1e14_per_cm2": {"Be": 3.63, "In": 3.63}, "method": "Learned potentials made this structure. NEP89 quenched the two films, and PET-MAD relaxed them, and then, with every mass set to 25 u, melted the middle of the stack at 5000 K, held it at 3200 K for 4.5 ps, cooled it to 1400 K in 9 ps and then to 100 K, and relaxed it. r²SCAN at 500 eV (PAW, Γ point, dipole correction) then relaxed it for up to 12 steps, towards 0.12 eV/Å. Atoms tagged 0 stayed where the potentials put them, and those tagged 2 moved as one body. The undoped stacks' and crystalline oxides' values were calculated beforehand in the DFT code, with the same PAW files. A threshold shift is the vacuum step of a blank, which is the same stack with a layer of HfO₂, less this stack's.", "check_against_measurements": "This method missed its check: for six elements, differences between mean shifts were 0.32 V off, where 0.25 was allowed and predicting no change gives 0.44. That supports a large change's direction, and not its size. The other quantities are unchecked. No measured shift was compared for Be. No measured shift was compared for In.", "limits": "There is no silicon channel, gate metal or fixed charge, and the layer was put at the interface by hand. The potentials have no explicit long-range electrostatics. PET-MAD's energies favour large dipoles more than r²SCAN's do, so it probably exaggerates differences between layers. The slab's free faces can set its gap. The melt's height is fixed by an assumed volume for each oxide, which the added thickness mostly repeats.", "note": "This is one small glass. Its step scatters from glass to glass by 0.6 to 1.2 V, depending on the layer, so only the mean of many is a prediction. A state's shares are as the DFT code divides it among the atoms, and another division would give other shares.", "zero_of_the_shifts": "The blank only adds HfO₂ to HfO₂, which should shift nothing, yet its vacuum step lies 0.26 ± 0.05 V from that of the stack with no layer, for an unknown cause. So the zero of these shifts is unsure by about that much, and those from the blank were mostly more negative than the measured ones. This layer's mean shift is negative from the blank and positive from the stack with no layer, so the calculation doesn't show which way it moves a threshold.", "threshold_shift_of_all_cells_V": {"mean": -0.078, "standard_error": 0.077, "cells": 125, "mean_from_the_stack_with_no_layer": 0.182}, "r2SCAN": {"vacuum_step_hafnia_less_silica_eV": 0.047, "slab_gap_eV": 2.544, "highest_filled_state_shares": {"Si": 0.0, "O": 0.94, "Hf": 0.03, "In": 0.0, "Be": 0.02}, "lowest_empty_state_shares": {"Si": 0.26, "O": 0.52, "Hf": 0.0, "In": 0.2, "Be": 0.0}, "threshold_shift_V": -1.575, "largest_force_left_eV_per_angstrom": 0.111, "dopants": {"Be": {"effective_coordination_number": 3.61, "oxygen_bond_angstrom": 1.619, "share_of_its_oxygens_on_Si": 0.29, "share_of_its_oxygens_on_Hf": 0.64}, "In": {"effective_coordination_number": 4.65, "oxygen_bond_angstrom": 2.133, "share_of_its_oxygens_on_Si": 0.47, "share_of_its_oxygens_on_Hf": 0.53}}, "Si_O_Si_bridges": 43, "oxygens_on_one_Si": 10, "O_O_bonds": 0}, "structure_from_the_learned_potentials": {"cell_angstrom": [10.5, 10.5, 28.0], "elements": "Si O O O O O O O O O Si O Si O O Si Si Si O O O O Si O O O O O Si O O Si O O O Si Si O O O O O O O O Si O Si O O Si Si Si O Si Si Si Si O O Si O O Si O O O Si O O Si O O O Hf Hf Hf O O Hf Hf O O O O Hf O O O Hf O O Hf O O O Hf O O Hf Hf Hf O Hf O O O O Hf O Hf O O O Hf Hf O O O O Hf O Hf O Hf O O O O Hf O O O O O O O Hf O O O O Hf Hf In Be O O O Be O O Be Be In O O O In In O O", "tags": "101111111000101100001001001001001111110001001000101111111000110011000111211211111111222211121212121221211221222221112122212122121222112111211222111111111111111111", "positions_angstrom": [[5.979, 3.892, 11.647], [1.604, 3.578, 8.467], [7.46, 3.043, 11.15], [10.063, 3.283, 10.164], [8.676, 5.3, 11.525], [8.706, 0.34, 10.11], [5.454, 9.783, 14.713], [6.067, 4.741, 10.118], [3.63, 0.494, 17.078], [5.848, 6.997, 8.829], [1.526, 3.075, 6.934], [8.261, 9.441, 5.202], [8.946, 3.73, 11.287], [1.726, 1.472, 6.868], [5.46, 9.461, 10.4], [2.19, 7.482, 13.729], [8.939, 3.014, 5.848], [4.393, 4.19, 6.876], [9.164, 0.213, 7.325], [5.529, 4.785, 5.817], [4.232, 1.376, 9.804], [5.599, 0.946, 6.031], [9.341, 0.075, 5.708], [1.767, 8.358, 12.405], [7.541, 5.536, 7.387], [2.897, 3.779, 6.27], [4.451, 3.406, 11.371], [0.413, 10.182, 5.446], [8.28, 0.438, 8.646], [3.347, 6.379, 13.254], [4.138, 5.215, 8.108], [7.196, 8.347, 5.834], [4.114, 6.352, 10.67], [7.408, 7.887, 11.452], [0.858, 1.058, 9.288], [0.363, 8.775, 11.746], [1.395, 9.994, 9.246], [9.101, 1.162, 14.274], [1.435, 9.415, 7.686], [3.192, 10.084, 5.798], [8.231, 4.339, 5.145], [10.215, 10.032, 12.572], [5.116, 2.912, 7.571], [6.744, 0.899, 8.361], [8.548, 6.832, 9.443], [7.1, 5.345, 5.827], [7.702, 2.66, 6.872], [7.386, 6.855, 8.33], [2.826, 9.743, 9.941], [7.171, 6.848, 5.147], [1.034, 2.638, 9.732], [4.992, 5.733, 9.43], [3.636, 2.052, 11.168], [6.112, 2.974, 13.228], [4.314, 10.278, 9.606], [8.612, 6.871, 11.062], [6.212, 8.95, 11.751], [1.708, 10.411, 6.43], [7.702, 8.119, 7.364], [9.097, 1.572, 5.057], [9.49, 2.781, 14.284], [5.737, 5.338, 12.582], [4.488, 10.1, 8.027], [6.295, 1.896, 7.169], [0.41, 9.116, 10.154], [3.967, 0.97, 12.302], [5.653, 8.899, 5.852], [4.717, 10.113, 6.418], [10.487, 3.394, 6.359], [2.087, 2.565, 10.949], [4.584, 6.482, 12.227], [5.191, 7.98, 12.601], [4.607, 5.962, 22.943], [8.617, 6.053, 19.046], [4.057, 7.662, 19.03], [6.046, 9.465, 21.416], [6.883, 2.345, 17.564], [10.134, 4.283, 17.086], [3.676, 1.998, 14.734], [3.558, 2.499, 16.601], [9.917, 0.825, 18.736], [5.66, 9.529, 19.23], [0.754, 9.692, 15.152], [5.871, 6.208, 15.652], [2.165, 5.964, 22.892], [0.795, 2.464, 21.411], [9.858, 9.464, 22.943], [4.931, 0.715, 21.125], [3.262, 5.868, 18.905], [1.968, 9.523, 16.719], [10.444, 9.498, 19.454], [10.18, 7.714, 21.128], [4.898, 8.004, 15.494], [4.932, 7.713, 21.13], [8.55, 2.394, 18.787], [10.181, 4.215, 21.127], [5.174, 1.14, 13.907], [2.165, 2.465, 22.884], [8.233, 8.312, 18.277], [8.712, 4.213, 22.52], [6.049, 2.464, 21.421], [9.36, 4.218, 18.94], [9.858, 5.964, 22.943], [7.174, 6.599, 17.591], [2.979, 8.417, 14.806], [4.931, 4.213, 21.129], [2.207, 0.712, 20.929], [7.614, 4.36, 17.422], [0.796, 5.965, 21.417], [2.165, 9.468, 22.89], [3.459, 4.212, 22.517], [7.416, 2.467, 22.899], [7.459, 4.21, 20.936], [6.396, 8.522, 16.833], [2.169, 4.301, 18.81], [9.98, 7.613, 18.875], [7.459, 0.72, 20.936], [5.264, 3.476, 16.61], [7.458, 7.714, 20.935], [4.606, 9.463, 22.94], [3.459, 0.712, 22.515], [3.223, 2.525, 18.746], [6.046, 5.963, 21.419], [5.816, 6.525, 19.063], [3.46, 7.712, 22.518], [7.416, 9.468, 22.89], [5.734, 1.955, 19.072], [2.209, 4.216, 20.93], [0.67, 7.982, 17.291], [8.71, 7.714, 22.519], [9.86, 2.463, 22.94], [10.18, 0.714, 21.125], [8.827, 9.118, 14.653], [0.503, 2.69, 19.319], [4.607, 2.462, 22.943], [7.883, 0.28, 17.696], [0.948, 6.683, 14.331], [3.985, 0.596, 19.1], [7.416, 5.965, 22.892], [0.794, 0.559, 17.43], [0.593, 5.697, 19.31], [2.208, 7.714, 20.934], [0.796, 9.464, 21.415], [8.712, 0.714, 22.519], [7.42, 10.129, 15.686], [0.753, 3.792, 16.156], [0.416, 3.062, 14.889], [6.53, 1.518, 15.649], [3.743, 8.037, 17.092], [7.004, 9.388, 18.228], [9.913, 7.467, 11.763], [8.399, 3.821, 14.952], [10.039, 10.151, 14.293], [8.811, 4.731, 16.289], [10.076, 7.665, 15.444], [6.746, 10.32, 12.482], [8.703, 6.315, 16.162], [9.504, 2.927, 12.605], [6.226, 4.308, 14.879], [8.563, 0.771, 12.187], [2.919, 9.419, 19.031], [2.16, 3.941, 16.766]]}, "structure_after_r2SCAN": {"cell_angstrom": [10.5, 10.5, 28.0], "elements": "Si O O O O O O O O O Si O Si O O Si Si Si O O O O Si O O O O O Si O O Si O O O Si Si O O O O O O O O Si O Si O O Si Si Si O Si Si Si Si O O Si O O Si O O O Si O O Si O O O Hf Hf Hf O O Hf Hf O O O O Hf O O O Hf O O Hf O O O Hf O O Hf Hf Hf O Hf O O O O Hf O Hf O O O Hf Hf O O O O Hf O Hf O Hf O O O O Hf O O O O O O O Hf O O O O Hf Hf In Be O O O Be O O Be Be In O O O In In O O", "tags": "101111111000101100001001001001001111110001001000101111111000110011000111211211111111222211121212121221211221222221112122212122121222112111211222111111111111111111", "positions_angstrom": [[5.93, 3.878, 11.625], [1.604, 3.578, 8.467], [7.398, 3.024, 11.102], [10.011, 3.266, 10.111], [8.627, 5.268, 11.503], [8.691, 0.327, 10.11], [5.31, 9.766, 14.643], [6.05, 4.746, 10.102], [3.408, 0.466, 16.975], [5.848, 6.997, 8.829], [1.526, 3.075, 6.934], [8.261, 9.441, 5.202], [8.886, 3.698, 11.242], [1.726, 1.472, 6.868], [5.405, 9.444, 10.386], [2.086, 7.428, 13.653], [8.939, 3.014, 5.848], [4.393, 4.19, 6.876], [9.164, 0.213, 7.325], [5.529, 4.785, 5.817], [4.172, 1.384, 9.75], [5.599, 0.946, 6.031], [9.341, 0.075, 5.708], [1.696, 8.31, 12.325], [7.541, 5.536, 7.387], [2.897, 3.779, 6.27], [4.4, 3.415, 11.301], [0.413, 10.182, 5.446], [8.28, 0.438, 8.646], [3.254, 6.326, 13.195], [4.138, 5.215, 8.108], [7.196, 8.347, 5.834], [4.072, 6.351, 10.635], [7.308, 7.823, 11.414], [0.821, 1.054, 9.263], [0.286, 8.766, 11.713], [1.354, 9.986, 9.242], [9.018, 1.137, 14.239], [1.435, 9.415, 7.686], [3.192, 10.084, 5.798], [8.231, 4.339, 5.145], [10.145, 10.019, 12.535], [5.116, 2.912, 7.571], [6.744, 0.899, 8.361], [8.544, 6.82, 9.436], [7.1, 5.345, 5.827], [7.702, 2.66, 6.872], [7.386, 6.855, 8.33], [2.784, 9.744, 9.937], [7.171, 6.848, 5.147], [0.994, 2.631, 9.717], [4.98, 5.741, 9.424], [3.591, 2.056, 11.123], [6.037, 2.961, 13.168], [4.269, 10.279, 9.603], [8.548, 6.841, 11.057], [6.138, 8.91, 11.737], [1.708, 10.411, 6.43], [7.702, 8.119, 7.364], [9.097, 1.572, 5.057], [9.406, 2.751, 14.226], [5.674, 5.326, 12.546], [4.488, 10.1, 8.027], [6.295, 1.896, 7.169], [0.35, 9.104, 10.119], [3.931, 0.951, 12.222], [5.653, 8.899, 5.852], [4.717, 10.113, 6.418], [10.487, 3.394, 6.359], [2.036, 2.559, 10.938], [4.514, 6.454, 12.202], [5.105, 7.953, 12.584], [4.325, 5.911, 22.849], [8.37, 6.001, 18.96], [3.819, 7.608, 18.94], [5.764, 9.414, 21.322], [6.681, 2.284, 17.501], [9.962, 4.222, 17.012], [3.564, 1.988, 14.641], [3.356, 2.48, 16.505], [9.682, 0.775, 18.657], [5.413, 9.478, 19.136], [0.618, 9.636, 15.088], [5.717, 6.176, 15.566], [1.883, 5.913, 22.798], [0.513, 2.414, 21.317], [9.576, 9.413, 22.849], [4.649, 0.664, 21.031], [3.008, 5.824, 18.859], [1.796, 9.488, 16.684], [10.208, 9.446, 19.356], [9.898, 7.664, 21.034], [4.74, 7.973, 15.412], [4.65, 7.662, 21.036], [8.307, 2.36, 18.738], [9.899, 4.164, 21.033], [5.08, 1.123, 13.869], [1.883, 2.414, 22.79], [8.015, 8.273, 18.198], [8.43, 4.162, 22.426], [5.767, 2.413, 21.327], [9.131, 4.175, 18.866], [9.576, 5.913, 22.849], [6.969, 6.558, 17.498], [2.856, 8.386, 14.708], [4.649, 4.162, 21.035], [1.925, 0.661, 20.835], [7.424, 4.313, 17.277], [0.514, 5.914, 21.323], [1.883, 9.417, 22.796], [3.177, 4.161, 22.423], [7.134, 2.416, 22.805], [7.177, 4.159, 20.842], [6.203, 8.504, 16.752], [1.922, 4.256, 18.724], [9.754, 7.564, 18.786], [7.177, 0.668, 20.842], [5.076, 3.418, 16.538], [7.176, 7.663, 20.841], [4.324, 9.412, 22.846], [3.177, 0.661, 22.42], [2.974, 2.477, 18.643], [5.764, 5.912, 21.325], [5.574, 6.488, 18.928], [3.178, 7.662, 22.424], [7.134, 9.416, 22.796], [5.48, 1.89, 18.955], [1.927, 4.165, 20.836], [0.481, 7.924, 17.221], [8.428, 7.662, 22.425], [9.578, 2.412, 22.846], [9.898, 0.662, 21.031], [8.697, 9.085, 14.577], [0.262, 2.645, 19.226], [4.325, 2.41, 22.849], [7.676, 0.237, 17.632], [0.838, 6.634, 14.245], [3.728, 0.561, 19.012], [7.134, 5.914, 22.798], [0.562, 0.497, 17.362], [0.34, 5.643, 19.218], [1.926, 7.663, 20.84], [0.514, 9.413, 21.321], [8.43, 0.663, 22.425], [7.28, 10.072, 15.619], [0.601, 3.793, 16.084], [0.336, 3.044, 14.814], [6.439, 1.503, 15.55], [3.566, 7.992, 17.003], [6.766, 9.333, 18.152], [9.823, 7.47, 11.761], [8.311, 3.806, 14.849], [9.921, 10.113, 14.247], [8.661, 4.7, 16.211], [9.945, 7.607, 15.358], [6.69, 10.267, 12.461], [8.557, 6.282, 16.095], [9.439, 2.879, 12.546], [6.14, 4.257, 14.868], [8.481, 0.75, 12.172], [2.661, 9.375, 18.91], [2.003, 3.959, 16.675]]}, "run_times": ["melt and quench of 2 cells with the learned potential PET-MAD, 64 runs (162 atoms): 2,107 to 5,176 s each on 4 vCPUs (AMD EPYC, Intel Xeon).", "r²SCAN relaxation, 128 runs (162 atoms): 114 to 849 s each on 16 vCPUs (AMD EPYC, Intel Xeon).", "HSE06 single point, 4 runs (162 atoms): 663 to 802 s each on 16 vCPUs (Intel Xeon)."]}